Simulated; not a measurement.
{"property": "adsorption energy", "adsorbate": "Si(nPr)Cl3", "adsorbate_name": "trichloro(propyl)silane", "adsorbate_formula": "C3H7Cl3Si", "surface": "Mo(110), with half a layer of O in threefold hollows (2×1)", "series": ["Adsorption of Si(nPr)Cl3 on metals with adsorbed O, changing the metal, with its usual cover of O", "Adsorption of Si(nPr)Cl3 on the metals, nitrides and oxides that meet in selective deposition, changing the surface"], "definition": "The energy of the slab with one adsorbate, less those of the relaxed clean slab and the free adsorbate, so that a negative one means binding. It has no zero-point, thermal or spin–orbit term.", "method": "Plane-wave PAW DFT, with a dipole correction and Gaussian smearing of 0.2 eV, extrapolated to none. r²SCAN+rVV10 relaxed the slabs at a cutoff of 570 eV with a Γ-centred 3×3 mesh. rev-vdW-DF2 and vdW-DF2 each relaxed the lowest structure and its references again, with no search of its own (so a looser form may be lower in it) and with the slab scaled to its own lattice, at 510 eV (570 for vdW-DF2). The free adsorbate is in a box, at Γ with 0.01 eV of smearing, relaxed from a conformer that the learned potential OrbMol chose. The DFT code's cutoffs are the middle of a smooth edge, and its single points have its search for lower electronic states. The slab's runs have no spin.", "slab": "The slab was cut from the bulk crystal, with 4 atomic layers. The lowest 2 are held at the bulk's places. Its cell has 64 Mo and 8 O, and one adsorbate on one side, which is 0.89 per nm².", "search": "The learned potential PET-MAD with D3 and another learned potential proposed poses from 240 starts and 48 further moves. DFT took a few steps in 13 trials, and went on to relax 7. The search was for the whole molecule, and didn't look for its reactions, whose products may lie much lower. Starts were put in contact, so a barrier may lie between the gas and a structure here.", "known_errors": "This sort of face wasn't checked against measurements. On others r²SCAN+rVV10 mostly bound small adsorbates too strongly, with mean errors of 23% for atoms, radicals and CO on bare metals, 31% for other molecules there and 41% on bare conducting compounds. Against the RPA on its own structures, on Cu, Ru, Mo and TiN, r²SCAN+rVV10 bound molecules more strongly by 0.42 eV on average (44%, in 38 cases), and atoms and radicals by 0.45 eV (12%, in 17). rev-vdW-DF2 did so by 21% and 13%. In 70 random cases, two searches that were at least as thorough as this one differed by over 0.05 eV in five (by up to 1.2 eV, or about 50%), and in a sixth only one of them found a minimum with the molecule whole. So a lower structure is missed in a few per cent or more. In 25 cases, 1.3 to 2 times the area moved the energy by 0.02 eV on average (1%), and 0.19 at most. On ten metallic faces two more held layers moved CO's and O's energies by 0.06 eV on average (2%), and by 0.13 at most.", "notes": ["The pattern of O is borrowed from W(110)."], "adsorption_energy_eV": {"r²SCAN+rVV10": -0.84, "rev-vdW-DF2": -0.7, "vdW-DF2": -0.66}, "agreement": "The 3 functionals agree on the sign. They span 0.18 eV, or 21% of r²SCAN+rVV10's value.", "lower_product_from_another_start": {"about": "So in r²SCAN+rVV10 the whole adsorbate is at best metastable. The barrier to this wasn't calculated and may be high, and other products may lie lower.", "binding": "It is split into C3H7Cl2Si (bonded to the surface's O) and Cl (bonded to the surface's Mo). Within the adsorbate 1 Si–Cl bond opened.", "energy_from_the_same_zero_eV": {"r²SCAN+rVV10": -2.31, "rev-vdW-DF2": -1.96, "vdW-DF2": -1.63}}, "log10_of_the_desorption_rate_per_s": {"about": "Only an estimate, which takes the binding energy for the barrier. Its prefactor of 1e16 per second is assumed, and could be off by two or three powers of ten. Each 0.1 eV of error in the energy is about another, and r²SCAN+rVV10 mostly binds too strongly, so the true rate is probably higher, and may lie outside the range. A reaction may come first.", "150 °C": {"r²SCAN+rVV10": 6, "range_over_the_functionals": [6, 8]}, "300 °C": {"r²SCAN+rVV10": 9, "range_over_the_functionals": [9, 10]}}, "in_r²SCAN+rVV10": {"geometry": {"about": "A bond here is a distance within 0.4 Å of the sum of two covalent radii, or 0.3 Å with H, and a partial one within about 0.7 Å.", "binding": "Its Cl is near enough to the surface's Mo for a long or partial bond.", "bonds_to_the_surface": {"adsorbate Cl (which had bonds to 1 Si) to surface Mo (which had 1 O among its neighbours)": {"ang": [3.14], "bond_index_ICOBI": [0.07]}}, "height_of_its_lowest_Cl_over_the_outermost_O_ang": 1.87, "its_most_changed_bonds_free_and_adsorbed_ang": {"Si–Cl": [[2.042, 2.074], [2.04, 2.05], [2.041, 2.037]]}, "largest_move_in_the_slab_but_for_H_ang": {"O": 0.05}, "shortest_distance_to_its_periodic_images_ang": 4.94}, "parts_of_the_energy_eV": {"straining_the_slab": 0.02, "straining_the_adsorbate": 0.04, "between_its_periodic_images_without_the_slab": -0.02, "joining_the_two_in_those_shapes": -0.88}, "rVV10's_term_within_the_whole_eV": -0.6, "bader_charges_e": {"net_on_the_adsorbate's_atoms": 0.01, "at_its_closest_bonds_before_and_after": {"adsorbate Cl (which had bonds to 1 Si)": [-0.78, -0.77], "surface Mo (which had 1 O among its neighbours)": [0.37, 0.41]}}, "dipole_of_the_free_adsorbate_debye": 2.16, "work_function_clean_and_covered_eV": [5.17, 4.7], "d_band_centre_of_the_clean_site_from_the_fermi_level_eV": {"Mo": -0.37}, "other_relaxed_structures": [{"binding": "No atom of it is within bonding distance of the surface, and it has no ordinary hydrogen bond.", "energy_from_the_same_zero_eV": -0.83}, {"binding": "No atom of it is within bonding distance of the surface, and it has no ordinary hydrogen bond.", "energy_from_the_same_zero_eV": -0.8}], "structure": {"about": "In Å, from the slab's nearest atom, with z along the outward normal.", "cell_ang": [[10.891, 0.0, 0.0], [-3.63, 10.268, 0.0], [0.0, 0.0, 29.0]], "adsorbate": ["Si -1.04 -2.17 3.02", "C 3.16 -1.95 2.79", "C 1.79 -2.57 3.05", "C 0.67 -1.52 2.94", "H 3.39 -1.16 3.51", "H 3.19 -1.49 1.80", "H 3.95 -2.69 2.84", "H 1.61 -3.37 2.33", "H 1.77 -3.03 4.04", "H 0.75 -0.98 1.99", "H 0.76 -0.76 3.73", "Cl -2.40 -0.81 2.31", "Cl -1.28 -3.89 1.88", "Cl -1.58 -2.69 4.91"], "nearest_atoms_of_the_slab": ["O 0.00 0.00 0.00", "O 0.93 -2.54 0.00", "O 1.79 -5.13 0.01", "Mo -0.53 -3.42 -1.14", "Mo 4.01 -0.84 -1.18", "Mo 1.42 -0.94 -1.13", "O 5.43 0.00 0.01", "O -3.66 -5.15 0.00", "Mo 2.33 -3.52 -1.12", "Mo -3.13 -3.52 -1.11", "O -4.56 -2.58 0.00", "Mo -1.44 -0.83 -1.18", "Mo -4.03 -0.95 -1.11", "Mo -2.22 -6.09 -1.12"]}}, "as_the_other_functionals_relaxed_it": {"rev-vdW-DF2": {"lattice_longer_by_percent": 0.1, "distance_from_its_Cl_to_Mo_ang": 3.16}, "vdW-DF2": {"lattice_longer_by_percent": 2.7, "binding": "No atom of it is within bonding distance of the surface, and it has no ordinary hydrogen bond.", "distance_from_its_Cl_to_Mo_ang": 3.63}}, "orbital_levels_from_the_vacuum_eV": {"about": "An empty level within 1.2 eV of the vacuum is left out.", "r²SCAN+rVV10": {"free_adsorbate": {"highest_filled": -7.87}}}, "runs_below": "They are those on the slab with its adsorbate, and any that ran out of memory. The references' had like inputs, and are left out with their warnings. The first steps were stopped after six on purpose, which the DFT code can call a failure.", "run_times": ["relaxations with a learned potential, and not DFT (86 atoms): 29 s on one shared H100.", "search for poses with the learned potential PET-MAD-S 1.6.0 and D3 (86 atoms): 1,173 s on 16 vCPUs (AMD EPYC).", "r²SCAN+rVV10 first steps from several poses in the DFT code, 4 runs (86 atoms): 1,235 to 2,240 s each on 8 vCPUs (AMD EPYC).", "r²SCAN+rVV10 relaxation, 7 runs (86 atoms): 162 to 2,203 s each on 8 vCPUs (AMD EPYC).", "r²SCAN+rVV10 single point, 5 runs (86 atoms): 262 to 496 s each on 16 vCPUs (AMD EPYC).", "run in the DFT code that needed more memory, 3 runs: 127 to 353 s each on 8 vCPUs (AMD EPYC).", "rev-vdW-DF2 relaxation, 2 runs (86 atoms): 426 to 891 s each on 8 vCPUs (AMD EPYC).", "rev-vdW-DF2 single point, 2 runs (86 atoms): 79 to 83 s each on 16 vCPUs (AMD EPYC).", "vdW-DF2 relaxation, 2 runs (86 atoms): 505 to 763 s each on 16 vCPUs (AMD EPYC).", "vdW-DF2 single point, 2 runs (86 atoms): 111 to 113 s each on 16 vCPUs (AMD EPYC)."]}